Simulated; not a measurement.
{"formula": "NbPd5Pt6", "space_group": "Immm", "property": "electric field gradients and quadrupole couplings", "method": {"name": "r²SCAN", "program": "our DFT code", "known_error": "These runs use's own PAW data, which differ from the ground state's."}, "notes": ["The gradients are for atoms at rest. Vzz is the tensor's principal value of largest size. A coupling is the size of eQVzz/h, for the isotope's tabulated quadrupole moment Q (Stone, IAEA, INDC(NDS)-0833, 2021). A site's number counts its element's sites in the structure's order.", "Spin–orbit coupling is left out, which can move the gradients at and beside Pt. In our tests it moved some heavy elements' by next to nothing, and Bi's in Bi₂Se₃ by over half."], "caution": "Some of these results are doubtful; see the notes after them.", "structure": {"cell": {"a": 3.911, "b": 7.937, "c": 11.765}, "sites": [["Nb", "2a", 0, 0, 0], ["Pd", "2d", 0.5, 0, 0.5], ["Pd", "4i", 0, 0, 0.3358], ["Pd", "4j", 0.5, 0, 0.1656], ["Pt", "4h", 0, 0.2569, 0.5], ["Pt", "8l", 0, 0.2466, 0.1656]], "relaxed_in": "r²SCAN", "starting_structure": "a calculated one from the Alexandria database"}, "values": {"sites": {"Nb": {"Vzz_1e21_V_per_m2": -2.05, "asymmetry": 0.56, "isotope": "93Nb", "quadrupole_coupling_size_MHz": 15.9, "highest_NQR_line_MHz": 2.58}, "Pd1": {"Vzz_1e21_V_per_m2": -1.67, "asymmetry": 0.97, "isotope": "105Pd", "quadrupole_coupling_size_MHz": 26.6, "highest_NQR_line_MHz": 7.07}, "Pd2": {"Vzz_1e21_V_per_m2": 2.14, "asymmetry": 0.27, "isotope": "105Pd", "quadrupole_coupling_size_MHz": 34.2, "highest_NQR_line_MHz": 10.1}, "Pd3": {"Vzz_1e21_V_per_m2": -3.35, "asymmetry": 0.47, "isotope": "105Pd", "quadrupole_coupling_size_MHz": 53.5, "highest_NQR_line_MHz": 15.4}, "Pt1": {"Vzz_1e21_V_per_m2": -5.18, "asymmetry": 0.29, "Vzz_axis": "along c"}, "Pt2": {"Vzz_1e21_V_per_m2": 5.66, "asymmetry": 0.22, "Vzz_axis": "along its bonds to Nb and Pd"}}}, "ground_state": {"method": "r²SCAN", "program": "our DFT code", "energy_above_hull_meV_per_atom": 0, "magnetic_order": "none"}, "notes_on_the_results": {"notes": ["By Löwdin's projections in our DFT code, Pt1's d orbitals hold 8.94 electrons, and dxy + dx²−y² − (dxz + dyz)/2 − dz² is 0.00, with z along the axis of Vzz; Pt2's d orbitals hold 8.96 electrons, and dxy + dx²−y² − (dxz + dyz)/2 − dz² is +0.05, with z along the axis of Vzz. These counts move charge from anions to cations, so they compare only between sites with like neighbours, and to about 0.03 electron. A positive imbalance makes Vzz more positive, but uneven p orbitals, which aren't counted, often outweigh it.", "The gradient at Pd1, Pd2, Pd3, Pt1 and Pt2 is what is left of large parts that cancel. In our repeats of gradients over 0.3 × 10²¹ V/m² that passed our other checks, our DFT code's and VASP's sizes differed by over a quarter at 3 of 36 sites of Pd.", "At Nb, Pd1, Pd2 and Pd3, a coarser mesh of k-points may change the gradient by up to a quarter, or by 0.04 × 10²¹ V/m² where it is small.", "We haven't compared a gradient at Pt1 and Pt2 with measurement, so the known error doesn't cover it.", "Where the asymmetry is near 1, Vzz's sign and axis say little."]}, "run_times": {"this_property": ["Our DFT code, r²SCAN single point with electric field gradients (12 atoms, 1,080 k-points): 2.4 min on 4 vCPUs (Intel Xeon).", "Our DFT code, r²SCAN single point with electric field gradients on a coarser k-mesh as a check (12 atoms, 540 k-points): 76 s on 4 vCPUs (Intel Xeon).", "Our DFT code, r²SCAN single point (12 atoms, 540 k-points): 16 s on 16 vCPUs (AMD EPYC).", "Together these used 19 vCPU-minutes."]}}